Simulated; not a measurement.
{"material": "ReO₃ on GaAs(001)", "family": "metallic compounds on III–V and II–VI semiconductors", "design": {"semiconductor": "GaAs", "face": "(001)", "contact": "ReO3"}, "name": "ReO₃ on GaAs(001)", "semiconductor": "GaAs", "semiconductor_face": "(001)", "contact": "ReO3", "contact_structure": "relaxed from COD 1010031", "contact_space_group": "Pm-3m", "spin": "none, so any magnetic order is left out", "terminating_element": null, "segregated_element": null, "method": "Periodic cells of alternating semiconductor and contact, each with two interfaces and its own orientation of the contact, which takes the strain. The learned potential PET-MAD chose each cell's endings and arrangement. Our DFT code then relaxed all but the semiconductor's middle in r²SCAN (PAW, 480 eV). A barrier joins r²SCAN's Fermi level to the bulk's HSE06 band edges through the electrostatic potential in that middle, with spin–orbit coupling in the valence edge. It and the interface energy are means of the cell's two interfaces. The interface energy is against the bulk semiconductor and the strained contact, whose strain energy is the learned potential's, at the chemical potentials given, which are in the middle of any range that is left free, and against the pure element for any added atoms. That with no reservoir has each cell at the potentials that favour it least, of those that the two crystals allow. A relaxation has settled once its forces are under 0.12 eV/Å and the next step promises under 0.03 eV, or once they are under 0.35 eV/Å and two steps have gained under 0.03 eV.", "check_against_measurements": {"summary": "This method failed its comparison with measurements on such contacts. Against 47 published barriers of cleanly laid contacts on III–V crystals, nearly all pure metals and two on an antimony-covered face, it was 0.30 eV off (root mean square), and 0.19 eV too low on average. The difference between two contacts on one crystal was 0.22 eV off, which is worse than the 0.17 eV of predicting none, though the difference between two semiconductors under one metal did beat that. These compounds, the ordered alloys and interface energies are unchecked. So these values are this method's, and aren't known to be a real contact's.", "properties": {}}, "notes": ["arsenic's chemical potential is against its layers as r²SCAN relaxed them, which lie much further apart than in grey arsenic", "every interface is clean and at 0 K; the search lets the outer 3 to 4 Å of each crystal mix, which for a reactive metal can take up most or all of the contact, as that may be only 11 Å thick", "the search is short and can miss the lowest arrangement, and the barriers have no image lowering or band bending", "the k-mesh is shifted to leave out the zone's centre, so states at a band's very edge aren't sampled; a negative barrier means that the Fermi level lies in the band, and its size is rough", "VASP supplied the band edges' small steps from the k-mesh to the true extrema, and the spin–orbit shift"], "caution": "Some of these results are doubtful; see the notes after them.", "electron_barrier_eV": 0.76, "hole_barrier_eV": 0.46, "hse06_band_gap_eV": 1.23, "interface_energy_J_per_m2": -0.61, "interface_energy_with_no_reservoir_J_per_m2": 0.8, "values_are": "means over the cells", "cells_without_a_result": 0, "barrier_standard_error_eV": 0.14, "barrier_standard_error_is": "from the 0.14 eV by which such a contact's cells usually scatter", "chemical_potentials_against_the_elements_eV": {"Ga": -0.45, "As": -0.45, "Re": -3.53, "O": -1.18}, "cells": [{"contact_face": "(110)", "contact_strains_percent": [1.6, -4.2], "area_angstrom2": 96.5, "formula": "As42Ga51O86Re25", "electron_barrier_eV": 0.76, "hole_barrier_eV": 0.46, "interface_energy_J_per_m2": -0.61, "rough_electron_barriers_at_the_semiconductors_upper_and_lower_faces_from_the_field_in_its_middle_eV": [0.66, 0.86], "k_mesh": [4, 4, 1], "largest_force_eV_per_angstrom": 0.221, "relaxation_settled": true, "thickest_mixed_layer_angstrom": 2.0, "contact_atoms": 111, "contact_atoms_over_3.6_angstrom_from_the_semiconductors": 60, "structure_from_the_learned_potential": {"lattice_angstrom": [[4.01, 8.019, 0.0], [-8.019, 8.019, 0.0], [1.123, -7.068, 35.788]], "species": ["O", "O", "O", "O", "O", "O", "O", "O", "O", "O", "O", "Re", "O", "Re", "Re", "Ga", "Re", "O", "Re", "O", "O", "Ga", "O", "O", "O", "O", "O", "O", "O", "O", "O", "O", "Ga", "Ga", "Ga", "Ga", "Ga", "Ga", "As", "As", "As", "As", "As", "As", "Ga", "Ga", "Ga", "Ga", "Ga", "Ga", "As", "As", "As", "As", "As", "As", "Ga", "Ga", "Ga", "Ga", "Ga", "Ga", "As", "As", "As", "As", "As", "As", "Ga", "Ga", "Ga", "Ga", "Ga", "Ga", "As", "As", "As", "As", "As", "As", "Ga", "Ga", "Ga", "Ga", "Ga", "Ga", "As", "As", "As", "As", "As", "As", "Ga", "Ga", "Ga", "Ga", "Ga", "Ga", "As", "As", "As", "As", "As", "As", "Ga", "Ga", "Ga", "Ga", "Ga", "Ga", "As", "As", "As", "As", "As", "As", "O", "Ga", "Ga", "Ga", "Ga", "Ga", "Ga", "O", "O", "O", "O", "O", "O", "O", "O", "Ga", "O", "O", "O", "O", "O", "Re", "Re", "Re", "Re", "O", "Re", "O", "O", "O", "O", "O", "O", "O", "O", "O", "O", "O", "Re", "Re", "Re", "Re", "Re", "O", "O", "O", "O", "O", "O", "O", "O", "O", "O", "O", "O", "O", "O", "O", "Re", "Re", "Re", "Re", "Re", "O", "O", "O", "O", "O", "O", "O", "O", "O", "O", "O", "O", "O", "O", "O", "Re", "Re", "Re", "Re", "Re", "O", "O", "O", "O", "O"], "cartesian_positions_angstrom": [[2.497, 6.204, -14.232], [-2.922, 9.756, -14.013], [-5.04, 5.782, -13.954], [-5.928, 8.618, -13.752], [0.42, 2.696, -13.783], [-1.568, 7.548, -14.166], [-0.002, 11.429, -13.66], [1.135, 8.286, -13.776], [-3.833, 11.977, -13.449], [-0.162, 5.466, -13.562], [-3.302, 14.608, -12.937], [-5.54, 7.115, -12.882], [-3.688, 7.65, -12.597], [-2.214, 8.577, -12.826], [-4.791, 13.552, -12.71], [0.479, 6.985, -12.606], [0.046, 3.817, -12.408], [-1.778, 3.561, -12.33], [-3.594, 3.838, -11.978], [1.846, 4.338, -12.345], [-0.814, 8.023, -11.733], [-3.909, 11.058, -11.738], [2.116, 6.771, -11.6], [-2.462, 9.928, -11.407], [-1.305, 12.224, -11.451], [-5.563, 6.87, -11.084], [-3.057, 5.398, -11.177], [-5.228, 9.96, -11.309], [-3.918, 12.829, -10.982], [0.458, 10.409, -10.738], [-0.04, 2.425, -10.834], [-0.085, 5.437, -10.857], [-2.239, 13.392, -10.244], [-1.363, 9.96, -9.881], [1.592, 5.942, -9.943], [-1.704, 5.8, -9.923], [-1.702, 2.081, -9.878], [-6.371, 9.965, -9.922], [-1.936, 7.914, -8.634], [1.982, 8.005, -8.587], [-6.211, 7.874, -8.614], [-6.004, 12.005, -8.535], [-1.916, 11.888, -8.413], [-1.892, 3.969, -8.346], [-4.136, 8.047, -7.272], [-0.004, 8.032, -7.11], [4.006, 8.014, -7.073], [-4.015, 11.998, -7.081], [-3.942, 4.05, -7.004], [0.117, 4.019, -6.996], [-0.005, 1.992, -5.644], [0.019, 6.046, -5.655], [-0.003, 10.021, -5.668], [-4.005, 6.091, -5.701], [-4.016, 9.98, -5.711], [-4.015, 14.016, -5.676], [-6.015, 6.015, -4.253], [-6.015, 10.024, -4.253], [2.005, 6.015, -4.253], [-2.005, 2.005, -4.253], [-2.005, 6.015, -4.253], [-2.005, 10.024, -4.253], [-6.015, 8.019, -2.835], [2.005, 4.01, -2.835], [2.005, 8.019, -2.835], [-2.005, 4.01, -2.835], [-2.005, 8.019, -2.835], [-2.005, 12.029, -2.835], [-4.01, 4.01, -1.418], [-4.01, 8.019, -1.418], [-4.01, 12.029, -1.418], [0.0, 0.0, -1.418], [0.0, 4.01, -1.418], [0.0, 8.019, -1.418], [-4.01, 6.015, 0.0], [-4.01, 10.024, 0.0], [-4.01, 14.034, 0.0], [0.0, 2.005, 0.0], [0.0, 6.015, 0.0], [0.0, 10.024, 0.0], [-2.005, 2.005, 1.418], [-2.005, 6.015, 1.418], [-2.005, 10.024, 1.418], [-6.015, 6.015, 1.418], [-6.015, 10.024, 1.418], [2.005, 6.015, 1.418], [-2.005, 4.01, 2.835], [-2.005, 8.019, 2.835], [-2.005, 12.029, 2.835], [-6.015, 8.019, 2.835], [2.005, 4.01, 2.835], [2.005, 8.019, 2.835], [0.0, 0.0, 4.253], [0.0, 4.01, 4.253], [0.0, 8.019, 4.253], [-4.01, 4.01, 4.253], [-4.01, 8.019, 4.253], [-4.01, 12.029, 4.253], [0.004, 2.005, 5.693], [-0.003, 5.993, 5.689], [0.036, 9.997, 5.654], [-4.002, 6.025, 5.643], [-4.072, 10.032, 5.715], [-3.959, 14.059, 5.664], [-1.992, 10.033, 7.01], [2.045, 6.069, 7.025], [-2.034, 5.916, 7.087], [-5.958, 6.098, 7.093], [2.037, 9.96, 7.118], [-6.094, 10.025, 7.208], [-2.05, 7.983, 8.345], [-1.927, 12.082, 8.382], [-5.883, 12.16, 8.504], [-2.416, 3.902, 8.502], [2.117, 7.95, 8.598], [-6.082, 8.001, 8.704], [0.808, 4.714, 9.552], [-0.04, 8.293, 9.649], [-3.823, 12.016, 9.837], [-3.973, 8.403, 9.826], [-0.636, 3.755, 10.003], [-3.978, 15.376, 10.212], [-0.355, 11.825, 10.299], [-3.687, 10.2, 10.437], [-0.586, 9.88, 10.523], [-3.66, 13.631, 10.932], [-0.068, 7.177, 11.16], [-3.421, 5.162, 11.219], [-6.326, 10.974, 11.309], [-3.321, 7.93, 11.495], [-1.08, 2.837, 11.447], [-2.226, 9.843, 11.578], [-1.868, 11.726, 11.582], [-0.307, 0.325, 11.67], [-5.393, 6.098, 12.572], [1.158, 8.965, 12.532], [-4.339, 11.906, 12.707], [-3.517, 6.336, 12.693], [-0.271, 7.818, 12.847], [-2.813, 12.964, 12.761], [-1.116, 1.553, 12.824], [-1.705, 6.654, 12.963], [-5.984, 11.1, 12.987], [-1.435, 9.279, 13.263], [0.537, 2.155, 13.488], [1.434, 4.528, 13.929], [-3.673, 14.067, 13.936], [-5.059, 9.717, 13.675], [-3.35, 4.978, 13.953], [-1.794, 2.852, 13.947], [-3.915, 7.536, 14.077], [0.567, 7.027, 14.182], [-2.129, 11.9, 14.142], [3.035, 8.3, 14.184], [-2.445, 3.969, 15.273], [-4.783, 8.648, 15.303], [0.776, 5.559, 15.495], [-1.668, 10.518, 15.358], [-4.056, 15.208, 15.376], [0.112, 10.803, 15.243], [-6.432, 7.95, 14.991], [-0.952, 5.044, 15.15], [-3.328, 9.775, 15.416], [2.474, 6.192, 15.755], [-3.192, 5.012, 16.668], [-5.63, 9.804, 16.595], [0.181, 6.754, 16.745], [-1.925, 11.658, 16.722], [3.562, 8.471, 16.687], [-1.545, 2.915, 16.573], [-4.309, 7.448, 16.614], [1.09, 4.137, 16.616], [-1.22, 9.08, 16.521], [-3.154, 14.076, 16.603], [-3.643, 6.32, 17.969], [-6.017, 11.094, 17.902], [-0.472, 8.078, 17.923], [-2.873, 12.778, 17.926], [-1.253, 1.638, 17.893], [-5.29, 5.59, 18.313], [0.399, 2.282, 18.366], [-1.98, 7.066, 17.923], [-4.437, 11.931, 17.464], [1.078, 8.987, 17.639], [-4.059, 7.739, 19.111], [1.624, 4.476, 19.204], [-1.083, 9.272, 19.286], [-3.783, 13.81, 19.191], [-2.028, 2.792, 19.169], [-3.0, 5.31, 19.398], [-5.229, 10.116, 19.316], [0.4, 6.937, 19.283], [-2.556, 11.509, 19.284], [2.985, 8.192, 19.167], [-4.864, 8.691, 20.468], [0.85, 5.598, 20.436], [-1.759, 10.524, 20.625], [-4.111, 15.202, 20.35], [-2.423, 3.977, 20.525], [-6.48, 7.87, 19.969], [-0.731, 4.712, 20.374], [-3.252, 9.479, 20.916], [2.492, 6.231, 21.124], [-0.175, 11.466, 20.572]]}, "structure_relaxed_in_r2scan": {"lattice_angstrom": [[4.01, 8.019, 0.0], [-8.019, 8.019, 0.0], [1.074, -7.143, 35.744]], "species": ["O", "O", "O", "O", "O", "O", "O", "O", "O", "O", "O", "Re", "O", "Re", "Re", "Ga", "Re", "O", "Re", "O", "O", "Ga", "O", "O", "O", "O", "O", "O", "O", "O", "O", "O", "Ga", "Ga", "Ga", "Ga", "Ga", "Ga", "As", "As", "As", "As", "As", "As", "Ga", "Ga", "Ga", "Ga", "Ga", "Ga", "As", "As", "As", "As", "As", "As", "Ga", "Ga", "Ga", "Ga", "Ga", "Ga", "As", "As", "As", "As", "As", "As", "Ga", "Ga", "Ga", "Ga", "Ga", "Ga", "As", "As", "As", "As", "As", "As", "Ga", "Ga", "Ga", "Ga", "Ga", "Ga", "As", "As", "As", "As", "As", "As", "Ga", "Ga", "Ga", "Ga", "Ga", "Ga", "As", "As", "As", "As", "As", "As", "Ga", "Ga", "Ga", "Ga", "Ga", "Ga", "As", "As", "As", "As", "As", "As", "O", "Ga", "Ga", "Ga", "Ga", "Ga", "Ga", "O", "O", "O", "O", "O", "O", "O", "O", "Ga", "O", "O", "O", "O", "O", "Re", "Re", "Re", "Re", "O", "Re", "O", "O", "O", "O", "O", "O", "O", "O", "O", "O", "O", "Re", "Re", "Re", "Re", "Re", "O", "O", "O", "O", "O", "O", "O", "O", "O", "O", "O", "O", "O", "O", "O", "Re", "Re", "Re", "Re", "Re", "O", "O", "O", "O", "O", "O", "O", "O", "O", "O", "O", "O", "O", "O", "O", "Re", "Re", "Re", "Re", "Re", "O", "O", "O", "O", "O"], "cartesian_positions_angstrom": [[2.599, 6.135, -14.23], [-2.946, 9.749, -14.01], [-5.062, 5.76, -13.793], [-5.842, 8.473, -13.938], [0.555, 2.725, -13.757], [-1.423, 7.631, -14.101], [0.061, 11.455, -13.589], [1.265, 8.232, -13.725], [-3.866, 12.006, -13.424], [-0.03, 5.503, -13.553], [-3.274, 14.704, -12.804], [-5.471, 7.18, -12.758], [-3.63, 7.651, -12.571], [-2.2, 8.634, -12.789], [-4.715, 13.619, -12.684], [0.491, 7.012, -12.513], [0.127, 3.85, -12.432], [-1.65, 3.656, -12.426], [-3.466, 3.849, -11.936], [1.96, 4.294, -12.156], [-0.754, 8.154, -11.703], [-4.119, 11.023, -11.737], [2.176, 6.761, -11.569], [-2.598, 9.95, -11.39], [-1.155, 11.982, -11.138], [-5.422, 6.693, -11.016], [-2.963, 5.402, -11.165], [-5.33, 9.743, -11.4], [-3.865, 12.775, -10.97], [0.622, 10.372, -10.748], [-0.058, 2.412, -10.8], [-0.053, 5.535, -10.852], [-2.219, 13.292, -10.164], [-1.322, 10.185, -9.998], [1.624, 5.929, -9.909], [-1.657, 5.876, -9.869], [-1.672, 2.069, -9.828], [-6.425, 9.88, -9.949], [-1.934, 8.037, -8.699], [1.995, 7.997, -8.554], [-6.214, 7.843, -8.595], [-5.999, 11.949, -8.561], [-1.959, 11.873, -8.282], [-1.898, 3.996, -8.345], [-4.103, 8.049, -7.301], [-0.037, 8.044, -7.133], [4.006, 8.006, -7.055], [-4.059, 11.989, -7.036], [-3.934, 4.056, -6.975], [0.112, 4.011, -7.005], [-0.005, 1.992, -5.635], [0.021, 6.052, -5.666], [0.004, 10.016, -5.656], [-3.997, 6.11, -5.694], [-4.025, 9.963, -5.692], [-4.026, 14.018, -5.655], [-6.015, 6.015, -4.253], [-6.015, 10.024, -4.253], [2.005, 6.015, -4.253], [-2.005, 2.005, -4.253], [-2.005, 6.015, -4.253], [-2.005, 10.024, -4.253], [-6.015, 8.019, -2.835], [2.005, 4.01, -2.835], [2.005, 8.019, -2.835], [-2.005, 4.01, -2.835], [-2.005, 8.019, -2.835], [-2.005, 12.029, -2.835], [-4.01, 4.01, -1.418], [-4.01, 8.019, -1.418], [-4.01, 12.029, -1.418], [0.0, 0.0, -1.418], [0.0, 4.01, -1.418], [0.0, 8.019, -1.418], [-4.01, 6.015, 0.0], [-4.01, 10.024, 0.0], [-4.01, 14.034, 0.0], [0.0, 2.005, 0.0], [0.0, 6.015, 0.0], [0.0, 10.024, 0.0], [-2.005, 2.005, 1.418], [-2.005, 6.015, 1.418], [-2.005, 10.024, 1.418], [-6.015, 6.015, 1.418], [-6.015, 10.024, 1.418], [2.005, 6.015, 1.418], [-2.005, 4.01, 2.835], [-2.005, 8.019, 2.835], [-2.005, 12.029, 2.835], [-6.015, 8.019, 2.835], [2.005, 4.01, 2.835], [2.005, 8.019, 2.835], [0.0, 0.0, 4.253], [0.0, 4.01, 4.253], [0.0, 8.019, 4.253], [-4.01, 4.01, 4.253], [-4.01, 8.019, 4.253], [-4.01, 12.029, 4.253], [0.004, 2.004, 5.685], [0.006, 5.995, 5.682], [0.038, 9.998, 5.649], [-3.995, 6.024, 5.636], [-4.078, 10.035, 5.712], [-3.963, 14.062, 5.66], [-1.994, 10.033, 6.998], [2.045, 6.066, 7.041], [-2.022, 5.913, 7.072], [-5.955, 6.09, 7.078], [2.039, 9.966, 7.114], [-6.099, 10.032, 7.215], [-2.028, 7.983, 8.33], [-1.942, 12.076, 8.362], [-5.882, 12.161, 8.541], [-2.392, 3.913, 8.478], [2.13, 7.96, 8.601], [-6.061, 7.996, 8.677], [0.812, 4.739, 9.575], [-0.024, 8.293, 9.649], [-3.814, 12.003, 9.86], [-3.948, 8.398, 9.798], [-0.64, 3.777, 10.012], [-3.953, 15.402, 10.174], [-0.358, 11.828, 10.258], [-3.653, 10.172, 10.41], [-0.565, 9.891, 10.489], [-3.621, 13.662, 10.873], [-0.195, 7.14, 11.131], [-3.413, 5.132, 11.212], [-6.36, 10.868, 11.282], [-3.324, 7.893, 11.472], [-1.108, 2.79, 11.411], [-2.184, 9.861, 11.555], [-1.887, 11.73, 11.534], [-0.241, 0.33, 11.659], [-5.405, 6.044, 12.577], [1.165, 8.882, 12.43], [-4.385, 11.917, 12.539], [-3.544, 6.336, 12.662], [-0.302, 7.773, 12.826], [-2.864, 12.97, 12.714], [-1.154, 1.506, 12.786], [-1.744, 6.655, 13.014], [-6.04, 11.09, 12.952], [-1.42, 9.274, 13.239], [0.489, 2.173, 13.471], [1.418, 4.561, 13.838], [-3.69, 14.062, 13.898], [-5.086, 9.828, 13.765], [-3.351, 5.006, 13.952], [-1.86, 2.83, 13.877], [-3.986, 7.557, 14.035], [0.538, 7.035, 14.172], [-2.22, 11.851, 14.097], [2.992, 8.3, 14.16], [-2.453, 3.958, 15.224], [-4.8, 8.604, 15.325], [0.782, 5.519, 15.492], [-1.706, 10.521, 15.321], [-4.076, 15.201, 15.352], [0.05, 10.886, 15.212], [-6.47, 7.98, 15.0], [-0.946, 5.004, 15.118], [-3.308, 9.684, 15.435], [2.472, 6.158, 15.702], [-3.158, 4.975, 16.661], [-5.581, 9.77, 16.65], [0.199, 6.712, 16.735], [-1.997, 11.643, 16.671], [3.517, 8.429, 16.678], [-1.578, 2.842, 16.5], [-4.367, 7.361, 16.586], [1.091, 4.105, 16.58], [-1.161, 9.08, 16.453], [-3.169, 14.064, 16.602], [-3.639, 6.255, 17.945], [-6.02, 11.086, 17.917], [-0.51, 8.074, 17.896], [-2.89, 12.783, 17.918], [-1.265, 1.618, 17.868], [-5.273, 5.514, 18.289], [0.39, 2.281, 18.288], [-2.019, 7.079, 17.824], [-4.486, 11.977, 17.484], [1.076, 8.935, 17.686], [-4.07, 7.716, 19.107], [1.557, 4.481, 19.22], [-1.155, 9.264, 19.178], [-3.763, 13.817, 19.215], [-2.002, 2.803, 19.121], [-2.964, 5.315, 19.4], [-5.241, 10.129, 19.351], [0.272, 6.909, 19.314], [-2.606, 11.5, 19.254], [3.027, 8.239, 19.192], [-4.848, 8.69, 20.428], [0.794, 5.601, 20.453], [-1.749, 10.479, 20.568], [-4.081, 15.22, 20.352], [-2.444, 3.932, 20.508], [-6.466, 7.872, 19.924], [-0.734, 4.655, 20.436], [-3.252, 9.452, 20.909], [2.43, 6.302, 21.006], [-0.181, 11.412, 20.476]]}}], "notes_on_the_results": {"notes": ["in its cell the two crystals have mixed, so the interface isn't abrupt: the barrier there is that of the mixed layer found, and not of the contact's own crystal and face, and the interface energy includes the heat of that reaction, as far as this thin cell and short search let it go", "the search could add or remove atoms at the chemical potentials given, as if from a reservoir, and the interface energy includes what that gained; had the two crystals been their only source, with pure elements left over, the same cells would give 0.80 J/m², or less if those elements reacted in turn", "the calculated gap is 0.2 to 0.4 eV narrower than the measured one"]}, "run_times": ["structure search with the learned potential PET-MAD, 2 runs (127 to 204 atoms): 1,006 to 1,153 s each on 16 vCPUs (AMD EPYC).", "r²SCAN relaxation in our DFT code (204 atoms): 1,386 s on 16 vCPUs (Intel Xeon).", "r²SCAN single point in our DFT code (204 atoms): 515 s on 60 vCPUs (AMD EPYC)."]}